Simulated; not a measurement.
{"formula": "MgRuO4", "space_group": "Pnc2", "property": "a calculation that gave no result", "of": {"calculation": "magnetocrystalline anisotropy", "settings": {"functional": "r2SCAN", "self-consistent": false}}, "method": {"name": "magnetocrystalline anisotropy, for the crystal as relaxed in r²SCAN", "program": "dft"}, "notes": ["The remaining notes are on the crystal's structure and ground state.", "Without a U, r²SCAN can turn an insulating oxide or halide with moments into a metal.", "r²SCAN can give a metal moments that are too large, or that the real one lacks, and can choose the wrong order."], "caution": "The crystal's structure or ground state is in some doubt; see the notes after the results.", "structure": {"cell": {"a": 5.055, "b": 4.494, "c": 5.57}, "sites": [["Mg", "2a", 0, 0, 0], ["Ru", "2b", 0.5, 0, 0.3114], ["O", "4c", 0.1896, 0.2097, 0.2848], ["O", "4c", 0.3478, 0.744, 0.5444]], "relaxed_in": "r²SCAN", "starting_structure": "a calculated one from the Alexandria database"}, "ground_state": {"method": "r²SCAN", "program": "dft", "energy_above_hull_meV_per_atom": 76, "magnetic_order": "antiferromagnetic"}, "notes_on_the_results": {"notes": ["The anisotropy is not settled, since the spins' response to spin–orbit coupling could not be solved.", "The remaining notes are on the crystal's structure and ground state.", "The ground state leaves out spin–orbit coupling, which is strong on Ru, and can change or remove the moments, and with them the order and any gap."]}, "run_times": {"this_calculation": ["r²SCAN single point with force-theorem magnetic anisotropy, stopped by an error (12 atoms, 450 k-points, spin-polarised): 2.0 min on 16 vCPUs (AMD EPYC)."]}}